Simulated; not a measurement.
{"formula": "GdScO3", "space_group": "Pnma", "property": "relaxed structure and ground state", "method": {"name": "vdW-DF3-opt2", "program": "VASP 6.6.1", "in_general": "The crystal is relaxed with density functional theory in VASP, a plane-wave PAW code, using vdW-DF3-opt2, a nonlocal van der Waals functional, with spin. DFT starts from a learned potential's guess (PET-MAD or PET-OMat) where that lies near the starting structure, and from the starting structure too where the guess goes far. A few collinear magnetic orders are tried wherever a moment survives, and the relaxation keeps the starting symmetry unless such an order lowers it. All this is at 0 K, for perfectly ordered crystals, without zero-point energy, spin–orbit coupling or a Hubbard U. VASP gives the energies, forces and stresses, and our own optimiser moves the atoms and the cell, with the stress corrected for the finite cutoff."}, "structure": {"cell": {"a": 5.748, "b": 7.928, "c": 5.473}, "sites": [["Gd", "4c", 0.0612, 0.25, 0.4821], ["Sc", "4a", 0, 0, 0], ["O", "4c", 0.4499, 0.25, 0.6223], ["O", "8d", 0.1952, 0.5637, 0.6925]], "relaxed_in": "vdW-DF3-opt2", "starting_structure": "a measured one from the Crystallography Open Database", "before_relaxation": {"space_group": "Pnma", "cell": {"a": 5.742, "b": 7.926, "c": 5.482}, "sites": [["Gd", "4c", 0.0594, 0.25, 0.4839], ["Sc", "4a", 0, 0, 0], ["O", "4c", 0.4494, 0.25, 0.6201], ["O", "8d", 0.1956, 0.5623, 0.6927]]}}, "values": {"volume_Å3_per_atom": 12.47, "density_g_per_cm3": 6.66, "formation_energy_eV_per_atom": -3.752, "band_gap_eV": 3.31, "least_direct_gap_eV": 3.31, "magnetic_order": "antiferromagnetic", "net_spin_moment_μB_per_formula_unit": 0.0, "largest_atomic_spin_moment_μB": 6.79}, "measured": ["Measured at an unlisted temperature: a = 5.742 Å, b = 7.926 Å and c = 5.482 Å (Zhurnal Neorganicheskoi Khimii 32, 2087, 1987; COD 1539552). The relaxed volume is the same. In the measured cell, the relaxed fractional coordinates put every atom within 0.02 Å of its measured place."], "notes_on_the_results": {"notes": ["Relaxed GdScO₃: space group Pnma, 20 atoms in the primitive cell, 12.47 Å³ per atom, 6.66 g/cm³", "Neighbours: Gd has 8 O at 2.26 to 2.85 Å [1 more O at 3.37 Å]. Sc has 6 O (2 at 2.08 and 4 at 2.11 Å) [ScO₆ octahedron]. O1 has 2 Sc at 2.11 Å and 2 Gd at 2.26 and 2.36 Å. O2 has 2 Sc at 2.08 and 2.11 Å and 3 Gd (1 at 2.29, 1 at 2.58 and 1 at 2.85 Å). The shortest Gd–Sc distance is 3.21 Å, Gd–Gd 3.84 Å and Sc–Sc 3.96 Å.", "Formation energy: −3.752 eV per atom, from hcp Gd (space group P6_3/mmc, antiferromagnetic in vdW-DF3-opt2, unlike the real metal), hcp Sc (space group P6_3/mmc) and O₂ molecules.", "Magnetism: antiferromagnetic, with no net moment. Spins are opposed in all of the Gd–Gd pairs at 3.84 Å and in all at 4.03 Å. The spins form alternating (110) layers, 2.3 Å apart. The pairs that O bridges at over 140° are Gd–O–Gd at 5.28 Å (154°), all parallel. The moments within atomic spheres, whose radii are about 0.4 of each atom's shortest bond and so grow with it, are Gd ±6.79 μB.", "This is the lowest state found from 14 collinear starts. On the structure relaxed from parallel spins, rougher runs with fewer k-points give the states these energies in meV per Gd, by the share of Gd–Gd pairs that are opposed: this order (all at 3.84 Å, all at 4.03 Å, all at 4.11 Å and none at 5.28 Å), −2.7; all at 3.84 Å, half at 4.03 Å, all at 4.11 Å and half at 5.28 Å, −2.5; half at 3.84 Å, half at 4.03 Å, half at 4.11 Å and half at 5.28 Å, −2.3; all at 3.84 Å, none at 4.03 Å, all at 4.11 Å and all at 5.28 Å, −1.8; parallel, 0. With the full k-points, and relaxed only where that promised a gain, this state lies 2.7 meV per Gd below parallel spins. This order promised next to none, so its structure is the one to which the parallel start relaxed. The list leaves out further states, from −1.7 up.", "Band gap (vdW-DF3-opt2): 3.31 eV, direct, at Γ."]}, "run_times": {"this_calculation": ["VASP, vdW-DF3-opt2 single point, 20 runs (spin-polarised): from 99 s (20 atoms, 24 k-points, light settings) to 12 min (40 atoms, 16 k-points, light settings) on 32 vCPUs, summing to 1.8 h.", "The learned potential PET-OMat, finite-difference Hessian to precondition DFT's relaxation (20 atoms): 9 s on 4 vCPUs (Intel Xeon).", "VASP, vdW-DF3-opt2 relaxation (20 atoms, 24 k-points, spin-polarised, 3 steps): 6.8 min on 32 vCPUs (AMD EPYC).", "VASP, vdW-DF3-opt2 single point with band energies (20 atoms, 90 k-points, bands at 98 k-points, spin-polarised): 18 min on 32 vCPUs (AMD EPYC).", "Together these used 70 vCPU-hours."]}}